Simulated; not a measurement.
{"subject": "Segregation of C in place of N to the Σ5 (210)[001] symmetric tilt boundary of TiN (rock salt)", "series": ["Guests in place of N at the Σ5 (210)[001] symmetric tilt boundary of TiN (rock salt), in which the guest changes", "C in place of N at the grain boundaries of TiN (rock salt), in which the boundary changes"], "method": "Plane-wave PAW r²SCAN, at a cutoff of 510 eV, with no spin–orbit coupling, zero-point energy or entropy. The periodic cell has 208 sites and one guest for every 0.80 nm² of the boundary, 8.5 Å from its images. Its size is fixed, and its second boundary, whose atoms are held, is 13.3 Å away. The learned potential PET-MAD proposed forms at the boundary from 30 starts. r²SCAN relaxed 3 of those forms, mostly the likeliest to be lowest. The perfect crystal, in a cell of 128 sites, was searched likewise. Throughout, the perfect crystal included, the guest replaces one N atom. It may prefer another sort of site, which isn't compared here. A guest beside a vacancy wasn't tried, and a large one may lie lower there. Relaxations ran to 0.015 eV/Å, looser than the program's default, on 5 k-points with a Gaussian smearing of 0.25 eV. Each energy is a single point on 28 k-points, at a smearing of 0.15 eV, with a search for lower electronic states, extrapolated to no smearing. In those the program solves a few k-points and interpolates to the rest, which isn't its default, and the search's trials take a coarser mesh. The other cells' meshes are about as dense. The other methods are such single points on r²SCAN's lowest structures, scaled to their own volume of TiN: PBEsol (480 eV, lengths × 0.9931) and RPBE (480 eV, lengths × 1.01). Neighbours are an element's atoms up to 1.25 times as far as its nearest. A segregation energy is a form's energy less that of the guest's lowest form in the perfect crystal, so a negative one means that the boundary binds it. Whether the guest would dissolve or precipitate isn't tested.", "known_errors": "In our tests on 6 cases in conducting compounds, twice the area moved the lowest segregation energy by 0.03 eV on average (3% of the mean size, and at most 0.05 eV), and the change in the work of separation by 0.02 eV on average (2% of the mean size, and at most 0.03 eV). Harder searches on other potentials found a form over 0.05 eV lower, in the bulk or at the boundary, in 1 of 20 random cases, and on the faces in 1 of 20. The wider cells were of NiAl, RuAl and TiN, the searches were in those, ZrN and TaN, and neither had a silicide or an antisite.", "lab_check": "Too few measurements could be compared to pass or fail our segregation energies in conducting compounds. Against the only one, a loosely measured free energy in NiAl, r²SCAN bound the guest too strongly, by 438% of the measured size.", "clean_boundary": {"method": "r²SCAN", "crystal": "rock salt", "sigma": 5, "disorientation_deg": 36.87, "energy_J_m2": 1.81, "excess_volume_A": 0.96, "work_of_separation_J_m2": 2.73, "roomiest_hole_radius_A": 2.38, "roomiest_hole_radius_in_the_bulk_A": 1.83, "repeat_in_coincidence_cells": 1, "found_by": "A search of 659 trials on interatomic potentials, ranked by the learned PET-MAD, varied the grains' slide, the boundary's number of atoms and its repeat, at the crystal's composition. r²SCAN relaxed the lowest candidates, and this is the lowest of those that ended soundly, or the simplest that ties with it."}, "in_the_perfect_crystal": [{"form": "in place of N", "r²SCAN": {"site_without_the_guest": {"neighbours": "6 Ti at a mean 2.12 Å", "Voronoi_volume_A3": 9.5}, "guest_to_neighbours_A": {"Ti": [2.1, 2.1, 2.1, 2.1, 2.1, 2.1]}, "guest_Voronoi_volume_A3": 9.2, "largest_move_of_the_host_A": 0.02, "guest_Bader_charge_e": -1.98}}], "at_the_boundary": [{"form": "in place of N, 2.8 Å from the plane (the tightest site)", "such_places_per_nm2": 9.99, "r²SCAN": {"site_without_the_guest": {"neighbours": "6 Ti at a mean 2.12 Å", "Voronoi_volume_A3": 9.5}, "guest_to_neighbours_A": {"Ti": [2.09, 2.09, 2.09, 2.11, 2.12, 2.13]}, "guest_Voronoi_volume_A3": 9.4, "largest_move_of_the_host_A": 0.03, "guest_Bader_charge_e": -2.03, "segregation_energy_eV": -0.07}}, {"form": "in place of N, 1.9 Å from the plane (the roomiest site)", "such_places_per_nm2": 9.99, "r²SCAN": {"site_without_the_guest": {"neighbours": "5 Ti at a mean 2.07 Å", "Voronoi_volume_A3": 12.5}, "guest_to_neighbours_A": {"Ti": [1.97, 2.03, 2.12, 2.12, 2.22]}, "guest_Voronoi_volume_A3": 12.9, "largest_move_of_the_host_A": 0.05, "guest_Bader_charge_e": -1.85, "segregation_energy_eV": 0.19}}, {"form": "in place of N, 1.0 Å from the plane", "such_places_per_nm2": 9.99, "r²SCAN": {"site_without_the_guest": {"neighbours": "5 Ti at a mean 2.08 Å", "Voronoi_volume_A3": 11.7}, "guest_to_neighbours_A": {"Ti": [2.01, 2.08, 2.09, 2.1, 2.1]}, "guest_Voronoi_volume_A3": 11.8, "largest_move_of_the_host_A": 0.04, "guest_Bader_charge_e": -1.88, "segregation_energy_eV": 0.39}}], "lowest_form": {"segregation_energy_eV": {"r²SCAN": -0.07, "PBEsol": -0.04, "RPBE": -0.05}, "agreement": "In r²SCAN the boundary binds the guest. In PBEsol and RPBE the value is within 0.05 eV of zero. They span 0.03 eV, or 43% of the largest."}, "cohesion": {"method": "The cell is parted at the weakest cut that was found for the clean boundary (others may be as weak) by 13 Å of vacuum, with a dipole correction, and relaxed. The change in the work of separation is the guest's energy on the faces less that in its lowest form at the boundary (Rice and Wang's measure), so a positive one strengthens it and a negative one embrittles it. This is ideal brittle parting, with no plasticity, and it matters only as far as the guest gathers there. r²SCAN relaxed 3 of the potential's forms on the faces.", "lab_check": "Too few measurements could be compared to pass or fail our changes to cohesion in conducting compounds. r²SCAN had the right sign for 0 of 2 guests that mechanical tests find to strengthen NiAl's boundaries, or for 2 of 2 with the guest left where the cut finds it. No other compound was checked.", "with_the_guest_in_its_lowest_form_on_or_just_under_either_face": {"form": "in place of N, 1.8 Å beneath the outermost plane of a face that ends in N and Ti", "r²SCAN": {"site_without_the_guest": {"neighbours": "6 Ti at a mean 2.10 Å", "Voronoi_volume_A3": 9.3}, "guest_to_neighbours_A": {"Ti": [2.01, 2.1, 2.1, 2.12, 2.13, 2.13]}, "guest_Voronoi_volume_A3": 9.3, "largest_move_of_the_host_A": 0.06, "guest_Bader_charge_e": -2.03, "change_in_work_function_eV": -0.02, "segregation_energy_eV": -0.16}, "change_in_work_of_separation_eV_per_guest": {"r²SCAN": -0.09, "PBEsol": -0.08, "RPBE": -0.07}, "at_this_coverage": {"r²SCAN": {"J_m2": -0.02, "percent_of_the_clean_work": -0.7}}, "agreement": "The methods agree on the sign. In r²SCAN, PBEsol and RPBE it lowers the work of separation of the boundary. They span 0.02 eV, or 22% of the largest."}, "with_the_guest_left_where_that_cut_finds_it": "the same form"}, "structure": {"about": "The lowest form at the boundary, relaxed in r²SCAN, in Å, from the guest outwards. The boundary is normal to z.", "cell": [[8.464, 0.0, 0.0], [0.0, 9.463, 0.0], [0.0, 0.0, 26.529]], "atoms": "C 0.00 0.00 0.00; Ti -2.09 -0.08 0.03; Ti 2.09 -0.08 0.03; Ti 0.00 -1.95 0.76; Ti 0.00 1.12 1.78; Ti 0.00 1.85 -1.03; Ti 0.00 -0.90 -1.93; N 2.12 1.04 1.82; N -2.12 1.04 1.82; N 0.00 2.84 0.90; N 2.12 -1.90 0.91; N -2.12 -1.90 0.91; N -2.12 1.90 -1.00; N 2.12 1.90 -1.00; N 0.00 -2.85 -0.99; N -2.12 -0.95 -1.94; N 2.12 -0.95 -1.94; N 0.00 0.95 -2.93; Ti 2.12 2.80 0.74; Ti -2.12 2.80 0.74; Ti -2.13 0.97 -2.88; Ti 2.13 0.97 -2.87; Ti 2.12 -2.87 -1.03; Ti -2.12 -2.87 -1.03; N 0.00 1.02 3.79; N 0.00 -3.73 1.82; N -4.23 0.01 -0.01; N 0.00 3.80 -1.94; N 0.00 -1.89 -3.85; Ti 2.12 1.10 3.81; Ti -2.12 1.10 3.81; Ti -2.11 -3.64 1.78; Ti 2.12 -3.64 1.78; Ti 0.00 4.65 0.02; Ti 4.23 -1.94 0.75; Ti -4.23 1.11 1.78; Ti 0.00 -3.75 -2.88; Ti -4.23 1.86 -1.02; Ti -4.23 -0.90 -1.95; Ti -2.11 -1.89 -3.84; Ti 2.11 -1.89 -3.84; Ti 0.00 2.85 -3.84; Ti -2.11 3.83 -1.96; Ti 2.11 3.83 -1.96; Ti 0.00 -0.01 -4.80; N 0.00 -1.90 4.68; N 2.12 -4.72 -0.02; N -2.12 -4.72 -0.02; N 4.23 2.84 0.91; N -4.23 -2.84 -0.99; N -2.12 0.01 -4.75; N 2.12 0.01 -4.75; N -2.12 2.85 -3.84; N 2.12 2.85 -3.84; N 2.12 -3.78 -2.93; N -2.12 -3.78 -2.93; N 4.23 0.95 -2.93; Ti 0.00 -3.63 3.81; Ti 0.00 -0.09 5.57; Ti 0.00 2.79 4.85; Ti -2.12 -1.94 4.84; Ti 2.12 -1.94 4.84; N -2.12 -3.72 3.78; N 2.12 -3.72 3.78; N 4.23 1.02 3.78; N -2.12 2.84 4.68; N 2.12 2.84 4.68; N 4.23 -3.71 1.81; N 2.12 0.01 5.60; N -2.12 0.01 5.60; N -4.23 3.79 -1.94; N -4.23 -1.88 -3.84; N 0.00 1.90 -5.74; Ti -4.23 4.65 0.02; Ti -4.23 -3.76 -2.87; Ti -4.23 2.85 -3.84; Ti -2.12 1.87 -5.73; Ti 2.12 1.87 -5.73; Ti -4.23 -0.01 -4.81; Ti 0.00 -2.87 -5.74; N -4.23 -1.90 4.68; N 0.00 -4.72 -4.75; N -2.12 -2.83 -5.74; N 2.12 -2.83 -5.74; N 0.00 -0.93 -6.68; Ti -4.23 -3.63 3.81; N 0.00 1.88 6.59; Ti -4.23 -0.09 5.57; Ti -4.23 2.79 4.84; Ti -2.12 -0.91 -6.65; Ti 2.12 -0.91 -6.65; Ti 2.12 4.72 -4.81; Ti -2.12 4.72 -4.81; Ti -2.12 1.87 6.62; Ti 2.12 1.87 6.62; Ti 0.00 -2.87 6.62; N 0.00 -4.73 5.61; N -4.23 1.90 -5.74; N -2.12 -2.85 6.58; N 2.12 -2.85 6.58; Ti -2.12 4.65 5.57; Ti 2.12 4.65 5.57; N 0.00 -0.95 7.53; Ti 0.00 3.82 -6.65; Ti -4.23 -2.87 -5.73; Ti 0.00 1.04 -7.70; Ti -2.12 -0.91 7.54; Ti 2.12 -0.91 7.54; N -4.23 -4.72 -4.75; N 4.23 -0.93 -6.68; N -2.12 3.80 -6.68; N 2.12 3.80 -6.68; N -2.12 0.95 -7.66; N 2.12 0.95 -7.66; N -4.23 1.88 6.58; Ti -4.23 -2.87 6.62; Ti 0.00 3.82 7.55; N -4.23 -4.73 5.60; Ti 0.00 0.96 8.46; N 0.00 -3.78 -7.67; Ti 0.00 -1.83 -8.43; N -4.23 -0.95 7.53; N -2.12 3.79 7.53; N 2.12 3.79 7.53; Ti -4.23 3.82 -6.65; Ti 2.12 -3.69 -7.70; Ti -2.12 -3.69 -7.70; N -2.12 0.95 8.52; N 2.12 0.95 8.52; Ti 4.23 1.04 -7.70; N 2.12 -1.88 -8.59; N -2.12 -1.88 -8.59; N 0.00 2.85 -8.59; Ti -2.12 2.90 -8.42; Ti 2.12 2.90 -8.43; N 0.00 -3.78 8.52; Ti -4.23 3.82 7.54; N 0.00 -0.06 -9.49; Ti -2.12 -3.77 8.46; Ti 2.12 -3.77 8.46; Ti -4.23 0.96 8.46; N -4.23 -3.78 -7.67; Ti -4.23 -1.83 -8.43; Ti 0.00 -1.89 9.43; Ti 2.12 -0.14 -9.46; Ti -2.12 -0.14 -9.46; N -2.12 -1.89 9.43; N 2.12 -1.89 9.43; N 0.00 2.85 9.43; N 4.23 2.85 -8.59; Ti -2.12 2.84 9.43; Ti 2.12 2.84 9.43; N -4.23 -3.78 8.52; N 0.00 0.01 10.34; N 4.23 -0.06 -9.49; Ti -4.23 -1.89 9.43; Ti 0.00 4.59 -9.46; Ti -2.12 -0.01 10.40; Ti 2.12 -0.01 10.40; N -4.23 2.85 9.43; N 2.12 4.67 -9.49; N -2.12 4.67 -9.49; N -4.23 0.01 10.34; Ti 4.23 4.59 -9.46; Ti 0.00 4.73 10.40; Ti 0.00 1.87 11.31; Ti 0.00 -0.14 -11.48; N -2.12 -4.72 10.34; N 2.12 -4.72 10.34; N 2.12 -0.06 -11.45; N -2.12 -0.06 -11.45; N 0.00 -2.83 11.33; N -2.12 1.90 11.33; N 2.12 1.90 11.33; Ti -2.12 -2.86 11.31; Ti 2.12 -2.86 11.31; Ti -4.23 4.73 10.40; Ti -4.23 1.87 11.31; Ti 4.23 -0.14 -11.48; Ti 0.00 -0.91 12.24; N 0.00 4.67 -11.45; N -4.23 -2.83 11.33; N 2.12 -0.93 12.27; N -2.12 -0.93 12.27; N 0.00 -1.88 -12.35; Ti 2.12 4.59 -11.48; Ti -2.12 4.59 -11.48; Ti -2.12 -1.83 -12.51; Ti 2.12 -1.83 -12.51; Ti 0.00 2.90 -12.51; N 0.00 3.80 12.27; N 2.12 2.85 -12.35; N -2.12 2.85 -12.35; Ti -4.23 -0.91 12.24; Ti 2.12 3.82 12.24; Ti -2.12 3.82 12.24; N 4.23 4.67 -11.45; N 4.23 -1.88 -12.35; N 0.00 0.95 13.25; Ti 2.12 1.04 -13.24; Ti -2.12 1.04 -13.24; Ti 4.23 2.90 -12.51; N 4.23 3.80 12.27; Ti 0.00 -3.69 -13.24; N -2.12 -3.78 13.25; N 2.12 -3.78 13.25; N -4.23 0.95 13.25; Ti 4.23 -3.69 -13.24"}, "run_times": ["relaxations with the learned potential PET-MAD, which propose the guest's sites, 3 runs (128 to 208 atoms): 71 to 122 s each on 16 vCPUs (AMD EPYC).", "r²SCAN relaxation, 7 runs (128 to 208 atoms): 115 to 705 s each on 8 vCPUs (AMD EPYC, AMD EPYC 9755).", "r²SCAN single point, with a search for lower electronic states, in the DFT code (128 atoms): 31 s on one H200.", "r²SCAN single point, with a search for lower electronic states, in the DFT code, 5 runs (128 to 208 atoms): 331 to 3,373 s each on 16 vCPUs (AMD EPYC, Intel Xeon).", "PBEsol stresses of the perfect crystal, for its lattice, in the DFT code (2 atoms): 5 s on 16 vCPUs (AMD EPYC).", "PBEsol single point, with a search for lower electronic states, in the DFT code, 3 runs (128 to 208 atoms): 292 to 1,043 s each on 16 vCPUs (AMD EPYC, AMD EPYC 9755, Intel Xeon 6975P-C).", "PBEsol single point, with a search for lower electronic states, in the DFT code (128 atoms): 26 s on one H200.", "RPBE stresses of the perfect crystal, for its lattice, in the DFT code (2 atoms): 5 s on 16 vCPUs (AMD EPYC).", "RPBE single point, with a search for lower electronic states, in the DFT code, 3 runs (128 to 208 atoms): 248 to 808 s each on 16 vCPUs (AMD EPYC, Intel Xeon 6975P-C).", "RPBE single point, with a search for lower electronic states, in the DFT code (128 atoms): 25 s on one H200.", "r²SCAN relaxation, 2 runs (208 atoms): 20 to 23 s each on one H100.", "r²SCAN relaxation, 3 runs (208 atoms): 538 to 832 s each on 16 vCPUs (AMD EPYC 9755, Intel Xeon Platinum 8488C).", "r²SCAN single point, with a search for lower electronic states, in the DFT code, in which at least one calculation stopped for want of memory: 200 s on 16 vCPUs (AMD EPYC 9755).", "r²SCAN single point, with a search for lower electronic states, in the DFT code, 3 runs (208 atoms): 75 to 83 s each on one H100.", "PBEsol single point, with a search for lower electronic states, in the DFT code, 2 runs (208 atoms): 41 to 50 s each on one H100.", "RPBE single point, with a search for lower electronic states, in the DFT code, 2 runs (208 atoms): 40 to 47 s each on one H100."]}